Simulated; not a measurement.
{"formula": "SrPdGe", "space_group": "P2_1/c", "property": "electric field gradients and quadrupole couplings", "method": {"name": "r²SCAN", "program": "our DFT code", "known_error": "In our tests on 74 crystals, 83 quadrupole couplings of various elements lay typically 10% from the measured ones, and within 25% four times in five, though small ones can be far off."}, "notes": ["The gradients are for atoms at rest. Vzz is the tensor's principal value of largest size. A coupling is the size of eQVzz/h, for the isotope's tabulated quadrupole moment Q (Stone, IAEA, INDC(NDS)-0833, 2021).", "The gradient at Pd is what is left of large parts that cancel. In our repeats of gradients over 0.3 × 10²¹ V/m² that passed our other checks, our DFT code's and VASP's sizes differed by over a quarter at 3 of 36 sites of Pd and 12 of 55 of Pt."], "caution": "Some of these results are doubtful; see the notes after them.", "values": {"sites": {"Sr": {"Vzz_1e21_V_per_m2": 1.93, "asymmetry": 0.96, "isotope": "87Sr", "quadrupole_coupling_size_MHz": 14.2, "highest_NQR_line_MHz": 2.19}, "Pd": {"Vzz_1e21_V_per_m2": 10.2, "asymmetry": 0.37, "isotope": "105Pd", "quadrupole_coupling_size_MHz": 163, "highest_NQR_line_MHz": 47.6}, "Ge": {"Vzz_1e21_V_per_m2": 8.35, "asymmetry": 0.86, "Vzz_axis": "at 69° to its shortest bond (to Pd)", "isotope": "73Ge", "quadrupole_coupling_size_MHz": 39.6, "highest_NQR_line_MHz": 6.18}}}, "structure": {"cell": {"a": 6.361, "b": 6.325, "c": 7.971, "beta": 118.21}, "sites": [["Sr", "4e", 0.1996, 0.1396, 0.3845], ["Pd", "4e", 0.3898, 0.6008, 0.316], ["Ge", "4e", 0.2558, 0.6377, 0.561]], "relaxed_in": "r²SCAN", "starting_structure": "a calculated one from the Alexandria database"}, "ground_state": {"method": "r²SCAN", "program": "our DFT code", "energy_above_hull_meV_per_atom": 0, "magnetic_order": "none"}, "notes_on_the_results": {"notes": ["By Löwdin's projections, Ge's p orbital along the axis of Vzz holds 0.91 electrons, and the two across it 1.04 each on average. These counts move charge from anions to cations, so they compare only between sites with like neighbours, and to about 0.03 electron. In our tests an imbalance of under 0.2 electron followed the gradient poorly.", "At Sr and Pd, a coarser mesh of k-points may change the gradient by up to a quarter, or by 0.04 × 10²¹ V/m² where it is small.", "Where the asymmetry is near 1, Vzz's sign and axis say little."]}, "run_times": {"this_property": ["Our DFT code, r²SCAN single point with electric field gradients, 2 runs (12 atoms): 9 s (336 k-points) and 21 s (672 k-points) on 16 vCPUs (AMD EPYC).", "Our DFT code, r²SCAN single point (12 atoms, 336 k-points): 19 s on 16 vCPUs (AMD EPYC).", "Together these used 13 vCPU-minutes."]}}